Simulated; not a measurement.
{"formula": "AgMnIrO6", "space_group": "P-31c", "property": "electric field gradients and quadrupole couplings", "method": {"name": "r²SCAN", "program": "dft", "known_error": "These runs use the DFT code's usual PAW data, as the ground state did."}, "notes": ["The gradients are for atoms at rest. Vzz is the tensor's principal value of largest size. A coupling is the size of eQVzz/h, for the isotope's tabulated quadrupole moment Q (Stone, IAEA, INDC(NDS)-0833, 2021).", "Spin–orbit coupling is left out, which can move the gradients at and beside Ir. In our tests it moved some heavy elements' by next to nothing, and Bi's in Bi₂Se₃ by over half.", "The gradients are those of the magnetic state, whose order, uneven filling of the orbitals or slight distortion can give a site a gradient or an asymmetry that the structure's symmetry forbids. Where it makes a site's atoms differ, the largest is given. An NQR line leaves out the hyperfine field of that order, which would split it.", "The gradient at Ir depends on how its open d shell is filled, which spin–orbit coupling, left out here, can change. In our tests on four salts of Fe with nearly degenerate d orbitals, the splittings were mostly 1.6 to 3 times too large.", "The remaining notes are on the crystal's structure and ground state.", "Without a U, r²SCAN can turn an insulating oxide or halide with moments into a metal.", "The magnetic orders were compared without spin–orbit coupling, which is strong on Ir, and can change which is lowest.", "r²SCAN can give a metal moments that are too large, or that the real one lacks, and can choose the wrong order."], "caution": "Some of these results are doubtful; see the notes after them.", "structure": {"cell": {"a": 5.036, "c": 9.296}, "sites": [["Ag", "2b", 0, 0, 0], ["Mn", "2c", "1/3", "2/3", 0.25], ["Ir", "2d", "2/3", "1/3", 0.25], ["O", "12i", 0.0045, 0.3756, 0.1381]], "relaxed_in": "r²SCAN", "starting_structure": "a calculated one from the Alexandria database"}, "values": {"sites": {"Ag": {"Vzz_1e21_V_per_m2": 2.83, "asymmetry": 0.0}, "Mn": {"Vzz_1e21_V_per_m2": 0.72, "asymmetry": 0.0, "isotope": "55Mn", "quadrupole_coupling_size_MHz": 5.76, "highest_NQR_line_MHz": 1.73}, "Ir": {"Vzz_1e21_V_per_m2": 1.72, "asymmetry": 0.0, "Vzz_axis": "along c", "isotope": "191Ir", "quadrupole_coupling_size_MHz": 34.0, "highest_NQR_line_MHz": 17.0}, "O": {"Vzz_1e21_V_per_m2": -6.28, "asymmetry": 0.69, "isotope": "17O", "quadrupole_coupling_size_MHz": 3.88, "highest_NQR_line_MHz": 1.08}}}, "ground_state": {"method": "r²SCAN", "program": "dft", "energy_above_hull_meV_per_atom": 50, "magnetic_order": "ferrimagnetic", "kind_of_order_is_decided_in_this_method": false}, "notes_on_the_results": {"notes": ["By Löwdin's projections in the DFT code, Ir's d orbitals hold 6.59 electrons, and dxy + dx²−y² − (dxz + dyz)/2 − dz² is −0.04, with z along the axis of Vzz. These counts move charge from anions to cations, so they compare only between sites with like neighbours, and to about 0.03 electron. A positive imbalance makes Vzz more positive, but uneven p orbitals, which aren't counted, often outweigh it.", "The gradient at Ir is less sure than the known error says.", "At Ag, Mn and O, a coarser mesh of k-points may change the gradient by up to a quarter, or by 0.04 × 10²¹ V/m² where it is small.", "The remaining notes are on the crystal's structure and ground state.", "The magnetic order is undecided, since the lowest states are too close to rank with confidence.", "The Ir ions lie on a symmetry axis and, by a rough count from the net moment, may have their d level partly filled. Uniform strains that split it led to no clearly lower state, but no run started from a Jahn–Teller distortion that alternates from ion to ion. So r²SCAN could have missed a gap that needs such a distortion, or an order of the orbitals or charges."]}, "run_times": {"this_property": ["r²SCAN single point with electric field gradients (18 atoms, 1,183 k-points, spin-polarised): 86 s on 16 vCPUs (Intel Xeon).", "r²SCAN single point with electric field gradients on a coarser k-mesh as a check (18 atoms, 600 k-points, spin-polarised): 3.0 min on 4 vCPUs (Intel Xeon).", "r²SCAN single point (18 atoms, 600 k-points, spin-polarised): 36 s on 16 vCPUs (AMD EPYC).", "Together these used 44 vCPU-minutes."]}}